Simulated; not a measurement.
{"formula": "Ba4ZnO", "space_group": "Cmcm", "property": "magnetic ground state among collinear orders", "method": {"name": "r²SCAN", "program": "dft", "known_error": "On metals with no moment on V to Ni or in an f shell in our tests, it told rightly whether a magnet has a net moment or is an antiferromagnet in 4 of 7, gave moments to 7 of 18 that have no magnetic order, and made weak magnets' moments several times too large. Its competing phases and elements may have used one too. Put on one zero, their energies agreed within 0.13 meV per atom in nine of ten, but about one magnetic run in fifty ended in another state."}, "notes": ["The moments are spins alone, and a site's is that within a sphere whose radius is about 0.4 of its atom's shortest bond."], "caution": "Some of these results are doubtful; see the notes after them.", "structure": {"cell": {"a": 10.494, "b": 9.307, "c": 11.026}, "sites": [["Ba", "8f", 0, 0.2184, 0.0548], ["Ba", "8g", 0.1887, 0.5238, 0.25], ["Zn", "4c", 0, 0.8795, 0.25], ["O", "4c", 0, 0.359, 0.25]], "relaxed_in": "r²SCAN", "starting_structure": "a calculated one from the Alexandria database"}, "values": {"magnetic_order": "antiferromagnetic", "kind_of_order_is_decided_in_this_method": true, "net_moment_μB_per_formula_unit": 0.0, "site_moments_μB": {"Zn": [0.23, -0.23]}, "list_of_orders": [{"order": "weak moments", "energy_meV_per_magnetic_atom": -18.6}, {"order": "spins opposed in half of the Zn–Zn pairs at 5.96 Å and all at 7.05 Å", "energy_meV_per_magnetic_atom": -5.6}, {"order": "spins opposed in none of the Zn–Zn pairs at 5.96 Å and all at 7.05 Å", "energy_meV_per_magnetic_atom": -5.2}, {"order": "parallel spins (0.1 μB on Zn)", "energy_meV_per_magnetic_atom": 0}, {"order": "spins opposed in all of the Zn–Zn pairs at 5.96 Å and half at 7.05 Å", "energy_meV_per_magnetic_atom": 3.5}]}, "ground_state": {"method": "r²SCAN", "program": "dft", "energy_above_hull_meV_per_atom": 48}, "notes_on_the_results": {"notes": ["By their coarse meshes of k-points, the list's energies can be several meV off.", "Spins are opposed in half of the Zn–Zn pairs at 5.95 Å and in half at 7.01 Å. The spins form (111) layers 1.5 to 4.4 Å apart, two up and two down. Only some starts reach its moments, and DFT often gives such a metal moments that the real one lacks, so this one's may not be real.", "This is the lowest state found from ten collinear starts. The list's distances and energies, per Zn, are from rougher runs with fewer k-points, on the structure to which parallel spins first relaxed. The order that ends lowest has half at 5.96 Å and half at 7.05 Å opposed. With the two compared states relaxed and with the full k-points, this state lies 11.0 meV per Zn below parallel spins. The list leaves out further states, from +10.6 up.", "Parallel spins gain 18.1 meV per Zn by a distortion that changes the crystal's symmetry, to which an opposed order led, and the comparison allows for that.", "In its magnetic order, a distortion strains the crystal by up to 0.8% and shifts atoms by up to 0.09 Å, which is averaged out in the structure that is given."]}}